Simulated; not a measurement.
{"step": "cod* → cyclo[CH2CH2CHCHCH2CHCHCH]* + H*", "abbreviations": {"cod": "1,5-cyclooctadiene, C8H12"}, "face": "Rh(211)", "about": "Part of a network of reactions for the thermal atomic layer deposition of Rh on itself. The slab was cut from the crystal at rev-vdW-DF2's lattice (a = 3.811 Å), and is 8.4 Å thick, with its lowest 50% of atoms held. It has (111) terraces three atoms wide, between (100) steps. In rev-vdW-DF2's tests of this slab with Cl, CO and an adatom, a finer k-mesh than the energies' moved an energy of adsorption by up to 0.02 eV (1.3%), a wider cell (where the site was the same) by 0.006 eV (0.4%), and more held layers by 0.03 eV (1.7%), where the percentages are of those energies' mean size. The clean slab has no moment in rev-vdW-DF2, but r²SCAN+rVV10 has a magnetic state that is 2 meV an atom lower, which isn't used.", "method": "Plane-wave PAW DFT in our DFT code. rev-vdW-DF2 made the structures and vibrations, from starts that learned potentials proposed, and r²SCAN+rVV10, optB88-vdW and RPBE are single points on those structures. optB88-vdW is close kin to rev-vdW-DF2, so their agreement shows little, and RPBE has no dispersion, so it binds large fragments too weakly. A star marks what is adsorbed. Each fragment is alone in its cell on a clean face, where a film that grows is crowded and rough. Energies are electronic, with no zero-point energy unless they say so. The slab is Rh72, with its lowest 36 atoms held, in a cell of 1.07 nm² by 25 Å, with a dipole correction. Its k-mesh is 2×2 shifted for structures and 3×3 for energies, which are extrapolated from a Gaussian smearing of 0.2 eV. Each energy had a search for lower electronic states. rev-vdW-DF2's also tested for a magnet, and the other methods have spin only where it found one. Wavenumbers are with the slab held still, so by the reduced mass the stretch of a bond to one of its atoms is too low, by up to about half where that atom is much the lighter. Reactants and products are each at their lowest found, and apart, from runs that aren't among those timed here. Free molecules and solids were relaxed in rev-vdW-DF2 too, in cells and meshes of their own, and each method has one cutoff for them and the slab. Atoms count as bonded within 1.22 times the sum of their covalent radii plus 0.1 Å, and hollows of different stacking aren't told apart.", "search": "The learned potential PET-MAD began 18 scans and 40 guesses with the bonds half made, and refined the lowest, which it also tried at 24 other places. Another learned potential climbed from 32 copies of the lowest tops. DFT tried 3 of the lowest paths, and a lower one may exist. Moves between sites and conformers are taken to be faster than the step. One calculator jumped between all these structures, which is the likely cause of any warning on its trajectory's energy.", "known_errors": ["Against 15 barriers of small molecules on Ru, Rh, Ir and NiAl, derived from measurements (three are those of functionals that match molecular beams, one of them RPBE), the mean absolute error was 0.41 eV (46% of the mean size) in rev-vdW-DF2, 0.50 (55%) in r²SCAN+rVV10, 0.35 (39%) in optB88-vdW and 0.16 (18%) in RPBE. On average rev-vdW-DF2 put the 7 from the gas 0.56 eV (77%) too low, the 5 splittings on the surface 0.29 eV (31%) too low and the 3 recombinations 0.28 eV (22%) too high. In rev-vdW-DF2, 29 differences between them of over 0.2 eV (0.87 on average) were 58% off, and 86% had the right sign. So rev-vdW-DF2 missed our pass mark (0.2 eV and 25%, with differences under 50% off and 85% right in sign). RPBE met it. Trends between faces are barely tested. No measured case had a halogen, a precursor or a large ligand, or was on Mo or a silicide.", "A random 162 steps were searched again on PET-MAD alone, about three times as hard and from another seed. In rev-vdW-DF2 its top was over 0.1 eV lower (about 14% of a typical barrier) in 24, and that much higher in 11. Only 10 of the lower ones were converged saddles that lead to the products, and those were at most 0.5 eV lower.", "As a test of the program alone, VASP made r²SCAN+rVV10 single points on the same structures for 1099 steps of smaller fragments without spin. Its barriers differed from our DFT code's by a mean 0.004 eV (0.6% of their mean size), and by at most 0.03."], "outcome": "The top is a saddle that was converged on DFT's forces, with a negative curvature along its mode. DFT relaxations from its two sides gave the structures before and after it. Those could stop at 0.05 eV/Å, so either may be a shelf and no true minimum.", "top_above_the_reactants_eV": {"rev-vdW-DF2": 0.34, "r²SCAN+rVV10": 0.29, "optB88-vdW": 0.43, "RPBE": 0.59, "range": "0.30 eV, 73% of their mean size (0.14 eV without RPBE)"}, "top_above_the_free_molecule_eV": {"rev-vdW-DF2": -2.39, "r²SCAN+rVV10": -2.87, "optB88-vdW": -2.26, "RPBE": -0.36, "range": "2.51 eV, 127% of their mean size (0.61 eV without RPBE)", "signs": "agree"}, "reaction_energy_eV": {"rev-vdW-DF2": -0.4, "r²SCAN+rVV10": -0.5, "optB88-vdW": -0.35, "RPBE": -0.14, "range": "0.36 eV, 104% of their mean size (0.15 eV without RPBE)", "signs": "agree"}, "rates": {"about": "By transition-state theory, at kT/h over the highest in free energy of the top and the two sides, with no tunnelling, diffusion or count of equivalent paths. Where two fragments meet, a constant is per site, and is to be multiplied by both coverages. The adsorbate's atoms vibrate harmonically on a rigid slab, with imaginary modes and those under 50 cm⁻¹ raised to that, which understates the entropy of what is loosely bound.", "°C": [200, 300, 400], "forward": {"rev-vdW-DF2_zero_point_change_to_the_top_eV": -0.14, "rev-vdW-DF2_prefactor_over_the_top_at_300_°C_per_s": "2.5e+12", "log10_rate_constant_per_s": {"rev-vdW-DF2": [10.2, 10.6, 10.9], "r²SCAN+rVV10": [10.7, 11.0, 11.2], "optB88-vdW": [9.2, 9.8, 10.2], "RPBE": [7.5, 8.4, 9.0], "range": [3.2, 2.6, 2.2], "range_without_RPBE": [1.5, 1.2, 1.0]}}, "backward": {"rev-vdW-DF2_zero_point_change_to_the_top_eV": 0.01, "rev-vdW-DF2_prefactor_over_the_top_at_300_°C_per_s": "4.9e+12", "log10_rate_constant_per_s": {"rev-vdW-DF2": [4.7, 6.1, 7.1], "r²SCAN+rVV10": [4.2, 5.7, 6.7], "optB88-vdW": [4.3, 5.8, 6.8], "RPBE": [4.8, 6.2, 7.2], "range": [0.6, 0.5, 0.5], "range_without_RPBE": [0.5, 0.4, 0.4]}}, "from_the_gas": {"about": "Of an ideal gas that is trapped at every collision, and then either leaves or takes this step, on 15 sites a nm².", "collisions_per_site_and_s_at_10_Pa": [7800.0, 7100.0, 6500.0], "log10_chance_per_collision": {"rev-vdW-DF2": [0.0, 0.0, 0.0], "r²SCAN+rVV10": [0.0, 0.0, 0.0], "optB88-vdW": [0.0, 0.0, 0.0], "RPBE": [-0.9, -1.7, -2.2], "range": [0.9, 1.7, 2.2], "range_without_RPBE": [0.0, 0.0, 0.0]}}}, "in_rev-vdW-DF2": {"apart": {"cod*": "C to 1 Rh (×4)", "cyclo[CH2CH2CHCHCH2CHCHCH]*": "C to 2 Rh; C to 1 Rh (×4)", "H*": "H to 2 Rh"}, "along_the_path": {"before": {"eV_against_the_top_on_the_structures_mesh": -0.09, "parting_C5–H7_Å": 1.15, "bonded": "C to 1 Rh (×4); H to 1 Rh"}, "top": {"eV_against_the_top_on_the_structures_mesh": 0.0, "parting_C5–H7_Å": 1.37, "bonded": "C to 1 Rh (×4); C to 2 Rh; H to 1 Rh"}, "after": {"eV_against_the_top_on_the_structures_mesh": -0.62, "parting_C5–H7_Å": 2.52, "bonded": "C to 1 Rh (×5); H to 2 Rh"}}, "at_the_top": {"bonds_to_the_slab_Å": {"C1–Rh(s)": [2.09], "C3–Rh(s)": [2.33, 2.44], "C5–Rh(s)": [2.23], "H7–Rh(s)": [1.71], "C11–Rh(s)": [2.23], "C13–Rh(s)": [2.19]}, "own_bonds_Å": {"C1–C3": 1.45, "C3–C5": 1.48, "C5–H7": 1.37, "C5–C8": 1.53, "C8–C11": 1.52, "C11–C13": 1.41, "C13–C15": 1.51, "C1–C18": 1.52, "C15–C18": 1.53}, "bader_charge_e": -0.09, "bader_charges_e": {"C1": -0.08, "C3": -0.11, "C5": -0.07, "C8": 0.06, "C11": -0.09, "C13": -0.09, "C15": 0.04, "C18": 0.06}, "work_function_eV": {"clean": 5.15, "with_it": 4.02}, "d_band_centre_of_the_bonded_atoms_when_clean_eV": -1.69, "largest_move_of_a_slab_atom_Å": 0.29, "wavenumbers_cm-1": "560i 76 84 94 173 195 244 276 307 320 366 398 459 534 607 641 674 687 735 763 787 808 832 847 916 936 961 991 1007 1028 1119 1129 1161 1192 1204 1206 1244 1275 1293 1324 1340 1353 1356 1376 1386 1410 1437 1459 1703 2731 2873 2893 2910 2922 2929 2952 2955 2973 2976 3025", "structure_Å": "C1 0.00 0.00 2.13; H2 0.04 1.08 2.35; C3 1.33 -0.53 1.93; H4 2.12 0.23 1.95; C5 1.83 -1.89 2.26; H6 2.63 -1.81 3.01; H7 2.78 -2.40 1.43; C8 0.91 -3.07 2.58; H9 0.45 -2.89 3.57; H10 1.57 -3.94 2.70; C11 -0.18 -3.48 1.60; H12 -0.16 -4.55 1.38; C13 -1.46 -2.89 1.47; H14 -2.26 -3.59 1.18; C15 -2.02 -1.72 2.23; H16 -2.69 -2.14 3.01; H17 -2.72 -1.17 1.55; C18 -1.10 -0.69 2.92; H19 -0.66 -1.15 3.82; H20 -1.77 0.10 3.29; Rh(s) -0.09 0.03 0.04; Rh(s) 2.06 -1.70 0.05; Rh(s) -0.43 -2.61 -0.44"}}, "notes": ["No barrier was sought between the gas and its adsorbed state."], "run_times": ["a search for a fragment's poses with the learned potential PET-MAD (92 atoms): 502 s on 16 vCPUs (AMD EPYC).", "a search for a step's saddles with the learned potential PET-MAD (92 atoms): 556 s on 16 vCPUs (AMD EPYC).", "rev-vdW-DF2 search for a saddle and its ends in our DFT code, with the learned potential PET-MAD choosing the steps (92 atoms): 836 s on 16 vCPUs (AMD EPYC).", "rev-vdW-DF2 relaxation of a slab in our DFT code (72 atoms): 34 s on 16 vCPUs (AMD EPYC).", "rev-vdW-DF2 single point on a slab in our DFT code, with a search for lower electronic states, 3 runs (72 to 92 atoms): 25 to 363 s each on 16 vCPUs (AMD EPYC).", "r²SCAN+rVV10 single point on a slab in our DFT code, with a search for lower electronic states, 2 runs (72 to 92 atoms): 122 to 176 s each on 16 vCPUs (AMD EPYC).", "optB88-vdW single point on a slab in our DFT code, with a search for lower electronic states, 2 runs (72 to 92 atoms): 38 to 78 s each on 16 vCPUs (AMD EPYC, Intel Xeon).", "RPBE single point on a slab in our DFT code, with a search for lower electronic states, 2 runs (72 to 92 atoms): 29 to 102 s each on 16 vCPUs (AMD EPYC, Intel Xeon).", "searches for saddles and their ends with a learned potential, and not DFT (92 atoms): 25 s on one shared H100.", "rev-vdW-DF2 force constants of an adsorbate by finite differences in our DFT code, 4 runs (92 atoms): 546 to 2,056 s each on 16 vCPUs (AMD EPYC, Intel Xeon)."]}